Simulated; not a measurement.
{"formula": "C9H12CuN2O7", "space_group": "P-1", "property": "magnetic ground state among collinear orders", "method": {"name": "r²SCAN+rVV10", "program": "dft", "known_error": "On insulators without a U in our tests, it told rightly whether a magnet has a net moment or is an antiferromagnet in 124 of 135, missed measured ordered moments by 0.4 μB on average, and gave an order to 9 of 22 that really have none. Its competing phases and elements may have used any of our builds. Put on one zero, their energies agreed within 0.13 meV per atom in nine of ten, but about one magnetic run in fifty ended in another state."}, "notes": ["The moments are spins alone, and a site's is that within a sphere whose radius is about 0.4 of its atom's shortest bond.", "A label such as N2 counts that element's sites, in the structure's order.", "r²SCAN binds monovalent Cu in oxides too weakly against divalent Cu and the metal, by about 0.1 eV for each Cu atom in our test against measurement. So it makes Cu₂O unstable against CuO and Cu, though the real one is stable.", "This is the lowest state found from 17 collinear starts.", "Without a U, the gap in r²SCAN+rVV10 of a compound with moments on an open d shell can be several times too narrow."], "caution": "Some of these results are doubtful; see the notes after them.", "values": {"magnetic_order": "ferromagnetic", "kind_of_order_is_decided_in_this_method": false, "net_moment_μB_per_formula_unit": 1.0, "magnetisation_T": 0.041, "site_moments_μB": {"N2": 0.05, "Cu": 0.69, "O3": 0.05, "O4": 0.06, "O7": 0.05}}, "structure": {"cell": {"a": 7.688, "b": 8.378, "c": 10.223, "alpha": 71.03, "beta": 84.02, "gamma": 66.08}, "sites": [["N", "2i", -0.0047, 0.0084, 0.1939], ["N", "2i", 0.4128, 0.5929, 0.2473], ["H", "2i", 0.0554, 0.8718, 0.8868], ["H", "2i", 0.0882, 0.0164, 0.7237], ["H", "2i", 0.0292, 0.7349, 0.4365], ["H", "2i", 0.0829, 0.3153, 0.1333], ["H", "2i", 0.1294, 0.3955, 0.2578], ["H", "2i", 0.1705, 0.2569, 0.8741], ["H", "2i", 0.2052, 0.4138, 0.5963], ["H", "2i", 0.2688, 0.0633, 0.487], ["H", "2i", 0.3729, 0.0161, 0.6241], ["H", "2i", 0.3486, 0.0964, 0.848], ["H", "2i", 0.3639, 0.66, 0.7071], ["H", "2i", 0.5107, 0.2162, 0.5225], ["Cu", "2i", 0.5017, 0.2872, 0.9327], ["C", "2i", 0.1652, 0.8876, 0.1807], ["C", "2i", 0.1648, 0.6438, 0.4097], ["C", "2i", 0.1868, 0.3549, 0.166], ["C", "2i", 0.1871, 0.5227, 0.0496], ["C", "2i", 0.2464, 0.7027, 0.2859], ["C", "2i", 0.2602, 0.466, 0.4967], ["C", "2i", 0.3654, 0.1815, 0.2072], ["C", "2i", 0.4319, 0.3541, 0.4564], ["C", "2i", 0.4962, 0.5777, 0.6698], ["O", "2i", 0.0628, 0.675, 0.0508], ["O", "2i", 0.2504, 0.0386, 0.5865], ["O", "2i", 0.2657, 0.9225, 0.0788], ["O", "2i", 0.3034, 0.5089, 0.9516], ["O", "2i", 0.2946, 0.229, 0.8311], ["O", "2i", 0.3752, 0.0693, 0.3246], ["O", "2i", 0.501, 0.1496, 0.1237]], "relaxed_in": "r²SCAN+rVV10", "starting_structure": "a measured one from the Crystallography Open Database"}, "ground_state": {"method": "r²SCAN+rVV10", "program": "dft", "energy_above_hull_meV_per_atom": 154}, "notes_on_the_results": {"notes": ["The lowest orders that were compared lie within 1 meV per magnetic atom of each other, so in this method the crystal would order only below about 10 K, if at all, unless other pairs of spins couple more strongly.", "Its volume ends 7% smaller than in the measured structure from which it began. The calculation leaves out thermal and zero-point expansion.", "The magnetic order is undecided, since the lowest states are too close to rank with confidence. One of them has opposed spins and no net moment, and the values are for another."]}}